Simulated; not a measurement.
{"formula": "OsO2", "space_group": "P4_2/mnm", "property": "relaxed structure and ground state", "method": {"name": "LAK", "program": "VASP 6.6.1", "in_general": "The crystal is relaxed with density functional theory in VASP, a plane-wave PAW code, using LAK, a meta-GGA functional, with spin. DFT starts from a learned potential's guess (PET-MAD or PET-OMat) where that lies near the starting structure, and from the starting structure too where the guess goes far. A few collinear magnetic orders are tried wherever a moment survives, and the relaxation keeps the starting symmetry unless such an order lowers it. All this is at 0 K, for perfectly ordered crystals, without zero-point energy, spin–orbit coupling, a Hubbard U or long-range dispersion forces. VASP gives the energies, forces and stresses, and our own optimiser moves the atoms and the cell, with the stress corrected for the finite cutoff."}, "values": {"volume_Å3_per_atom": 11.19, "density_g_per_cm3": 10.99, "formation_energy_eV_per_atom": -1.205, "band_gap_eV": 0.12, "least_direct_gap_eV": 0.16, "magnetic_order": "antiferromagnetic", "net_spin_moment_μB_per_formula_unit": 0.0, "largest_atomic_spin_moment_μB": 0.91}, "structure": {"cell": {"a": 4.558, "c": 3.232}, "sites": [["Os", "2a", 0, 0, 0], ["O", "4f", 0.3068, 0.3068, 0]], "relaxed_in": "LAK", "starting_structure": "a measured one from the Crystallography Open Database", "before_relaxation": {"space_group": "P4_2/mnm", "cell": {"a": 4.5, "c": 3.184}, "sites": [["Os", "2a", 0, 0, 0], ["O", "4f", 0.3081, 0.3081, 0]]}}, "measured": ["Measured at an unlisted temperature: a = 4.500 Å and c = 3.184 Å (Baur and Khan, Acta Crystallographica B, 1971; COD 9007542). The relaxed volume is 4.1% larger. In the measured cell, the relaxed fractional coordinates put every atom within 0.01 Å of its measured place."], "notes_on_the_results": {"notes": ["Relaxed OsO₂: space group P4_2/mnm, 6 atoms in the primitive cell, 11.19 Å³ per atom, 10.99 g/cm³", "Neighbours: Os has 6 O (2 at 1.98 and 4 at 2.04 Å) [OsO₆ octahedron, angles 75 to 105°]. O has 3 Os (1 at 1.98 and 2 at 2.04 Å). The shortest Os–Os distance is 3.23 Å.", "Formation energy: −1.205 eV per atom, from hcp Os (space group P6_3/mmc) and O₂ molecules.", "Magnetism: antiferromagnetic, with no net moment. Spins are parallel out to 3.23 Å, and opposed in all of the Os–Os pairs at 3.61 Å and in none at 4.56 Å. The spins form alternating (100) layers, 2.3 Å apart. The moments within atomic spheres, whose radii are about 0.4 of each atom's shortest bond and so grow with it, are Os ±0.91 μB.", "This is the lowest state found from 11 collinear starts. On the structure relaxed from parallel spins, rougher runs with fewer k-points give the states these energies in meV per Os, by the share of Os–Os pairs that are opposed: this order (none at 3.23 Å, all at 3.58 Å and none at 4.51 Å), −206; half at 3.23 Å, 3/4 at 3.58 Å and none at 4.51 Å, −188; all at 3.23 Å, half at 3.58 Å and all at 4.51 Å, −178; all at 3.23 Å, half at 3.58 Å and none at 4.51 Å, −174; no moments, 0. With each relaxed and with the full k-points, this state lies 218 meV per Os below the state without moments. The list leaves out further states, from −172 up.", "Band gap (LAK): 0.12 eV, indirect, from M to Γ. The least direct gap is 0.16 eV, at M."]}, "run_times": {"this_calculation": ["VASP, LAK single point, 14 runs: from 43 s (6 atoms, 200 k-points, light settings) to 13 min (12 atoms, 96 k-points, spin-polarised, light settings) on 4 vCPUs (AMD EPYC), summing to 52 min.", "VASP, LAK single point (24 atoms, 48 k-points, spin-polarised, light settings): 7.4 min on 16 vCPUs (Intel Xeon).", "The learned potential PET-OMat, finite-difference Hessian to precondition DFT's relaxation, 8 runs: from 7 s (6 atoms) to 13 s (24 atoms) on 4 vCPUs (AMD EPYC), summing to 84 s.", "VASP, LAK relaxation, 7 runs (spin-polarised): from 1.7 min (6 atoms, 300 k-points, 3 steps) to 17 min (24 atoms, 36 k-points, 4 steps) on 16 vCPUs, summing to 46 min.", "VASP, LAK relaxation (6 atoms, 300 k-points, 4 steps): 2.8 min on 4 vCPUs (AMD EPYC).", "VASP, LAK single point with band energies (6 atoms, 300 k-points, bands at 362 k-points, spin-polarised): 4.6 min on 16 vCPUs (AMD EPYC).", "Together these used 19 vCPU-hours."]}}